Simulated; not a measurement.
{"title": "HCl breaking its H–Cl bond, on bare TiN(111), ending in Ti", "sort": "an etchant's dissociation", "process": "chemical etching, by neutral molecules or atoms in a vacuum, with no ions, light or solvent", "equation": "the surface + HCl(g) → Cl (on 3 Ti) + H (on 3 Ti)", "notation": "A star marks an atom that is bound to the rest of the solid, a dot a dangling bond, and (g) one molecule or atom in the gas.", "surface": "bare TiN(111), ending in Ti.", "molecules": ["HCl, hydrogen chloride"], "series": [{"series": "A molecule breaks one of its bonds on a bare surface (the surface: bare TiN(111), ending in Ti)", "what_changes": "the etchant", "here": "HCl"}, {"series": "A molecule breaks one of its bonds on a bare surface (the etchant: HCl)", "what_changes": "the surface and its site", "here": "bare TiN(111), ending in Ti"}], "method": {"slab": "The slab was cut from the bulk crystal, with 7 atomic layers, of which 4 are Ti. The lowest 3 are held at the bulk's places. A held layer of O covers its back. For this record DFT relaxed all but the 48 held atoms of the slab's 96 (Ti₄₈N₃₆O₁₂), in a periodic cell of 10.35 by 10.35 Å at 120° (0.93 nm²) that is 25 Å high.", "dft": "Plane-wave PAW DFT, with a cutoff of 540 eV (around which the plane waves fade out), a 3×3 mesh of k-points shifted from Γ by 0.5 and 0.5 of a step, Gaussian smearing of 0.2 eV and a dipole correction. Each gas is one molecule in a box, at the same cutoff. Structures were converged on r²SCAN+rVV10's own forces, to 0.03 eV/Å unless a doubt says otherwise, by our optimiser, in which a learned potential only chooses the next point. Each energy is then a single point with a search for lower electronic states, magnetic ones included. The values in rev-vdW-DF2 and RPBE are such single points on r²SCAN+rVV10's structures, and not those methods' own minima or saddles. RPBE has no dispersion term, so can put a state that dispersion binds, as it does a large adsorbed molecule, far too high.", "search": "Paths were searched with the potential PET-MAD (PET-MAD-S 1.6, learned from r²SCAN without spin), with D3(BJ) added. From 1 choice of reacting atoms it relaxed 80 poses with the bonds half made, tried to climb from 9 of them to saddles, and drove the bonds from 10 other starts, and found 10 paths, repeats included. One of the lowest paths was then tried in DFT. A lower path, or another reaction altogether, may exist. Any barrier between the gas and the path's start wasn't searched for in DFT. Beside those counts, a second search from 26 new starts, with another learned potential, offered DFT no further path. The lowest product was sought from poses of the whole gas, and then by 366 relaxations in another learned potential, with the fragments set down at random sites or as in like cases' products. DFT relaxed 3 of the forms that those searches gave. The times that are listed leave out those searches' runs on the potentials.", "zero_point_terms": "They are harmonic, from the vibrations of 9 atoms at and around the reacting bonds, with all the others held.", "warnings": "The optimiser's points go through the program's interface for dynamics, which can warn of a trajectory's energy whenever the search jumps to an unrelated structure. A real change of electronic state at a given structure shows against its single point, and is then listed as a doubt."}, "known_errors": ["This sort of step hasn't been checked against measurements. Where 17 saddles from the same search were set against experiments, mostly for small molecules on silicon and metals, r²SCAN+rVV10's energy from the gas was off by 0.38 eV on average (70% of their mean size), and too low in 16. In a related check of 14 measured bonds of H, O, Cl and I atoms to metals, r²SCAN+rVV10 overbound by a mean 12% (28% in the four with a halogen), where RPBE erred by 5%.", "In a random 44 steps with a whole barrier, a harder search from another seed moved that by a mean 0.04 eV (3%), and lowered no highest saddle by over 0.05 eV, but in two it found only a barrier 0.3 or 0.5 eV (5 or 48%) higher. Of eight with a partial or stray path, it lowered one by 1.05 eV (75% of those barriers' mean). Of 11 with no barrier, it gave a saddle in one. ", "Energies are electronic ones, extrapolated to no smearing, with no zero-point, thermal or entropy terms and no spin–orbit coupling. They hold for this slab and coverage, and the slab's size wasn't varied for this case."], "doubts": ["Some of these results are doubtful; see the notes after them."], "reacting_bonds": {"mechanism_searched": "One H–Cl bond parts. The halves were drawn towards open atoms of the surface, but are free to end anywhere, or to part further.", "site_and_mechanism": "with Cl drawn to Ti and H to Ti", "bonds_to_break": ["Cl97–H98"], "pairs_that_the_search_drew_together": ["Ti73–Cl97", "Ti74–H98"]}, "outcome": "No barrier was found along this path. DFT followed it downhill to the reacted state. It starts 0.19 eV below the reactants apart, with the gas's nearest atom 3.4 Å from one of the surface's. The lowest product found is another form of Cl (on 3 Ti) + H (on 3 Ti).", "values": [{"quantity": "barrier from the path's start to its end", "definition": "No saddle was found, in r²SCAN+rVV10. The other methods didn't test that.", "eV": {"r²SCAN+rVV10": 0.0}}, {"quantity": "reaction energy", "definition": "The energy of the path's end less that of the reactants apart. It's negative where the step releases energy. The product is the minimum in which this path ends, and may not be the lowest.", "eV": {"r²SCAN+rVV10": -3.91, "rev-vdW-DF2": -3.81, "RPBE": -3.08}, "agreement": "The slab's 2 methods with dispersion agree on the sign, and span 0.10 eV, or 3% of r²SCAN+rVV10's value. RPBE, without dispersion, has the same sign as r²SCAN+rVV10.", "zero_point_term_to_add_eV": {"r²SCAN+rVV10": 0.06}}, {"quantity": "reaction energy to the lowest product found", "definition": "The energy of the same bond's splitting, to the lowest product of a separate search over sites and conformers, which a learned potential proposed and DFT relaxed. No path to that product was calculated. This case's series take this value. In it Cl97 is bonded to Ti76, Ti77 and Ti73; H98 is bonded to Ti83, Ti73 and Ti74.", "eV": {"r²SCAN+rVV10": -4.48, "rev-vdW-DF2": -4.41, "RPBE": -3.63}, "agreement": "The slab's 2 methods with dispersion agree on the sign, and span 0.07 eV, or 2% of r²SCAN+rVV10's value. RPBE, without dispersion, has the same sign as r²SCAN+rVV10."}], "notes": ["rev-vdW-DF2's values are less sure, since the program warned of the path's end (unconfirmed state).", "In rev-vdW-DF2 the atoms' moments differ much from r²SCAN+rVV10's in the path's end.", "RPBE's values are less sure, since the program warned of the path's end (unconfirmed state)."], "states": {"about": "All of these are r²SCAN+rVV10's, unless a key names another method. An atom's number is its place in the cell, and a bonded neighbour is any atom within about 1.3 times the sum of the covalent radii, which at a saddle can be a mere contact. Energies count from the surface before the step, with any arriving gas far away. Stiff vibrations are the harmonic ones above 1300 cm⁻¹, of the atoms around the reacting bonds alone. Atoms' moments are Hirshfeld's. Where a molecule has no bound empty level, its LUMO is a state of its box. A d band's centre is taken from 10 eV below the Fermi level to 5 eV above. The dipole is the whole cell's, and is positive where its positive end is on top.", "in_order": [{"state": "the surface before the step", "is": "a minimum", "bonded_neighbours_Å": {"Ti73": "N70 2.06, N72 2.06, N61 2.06", "Ti74": "N71 2.06, N62 2.06, N61 2.06"}, "bader_charges_e": {"Ti73": 1.04, "Ti74": 1.04}, "moments_muB": {"cell": 9.29, "Ti73": 0.79, "Ti74": 0.79}, "work_function_eV": 4.57, "d_band_centres_from_the_fermi_level_eV": {"Ti73": 0.89, "Ti74": 0.89}, "cell's_moment_by_method_muB": {"r²SCAN+rVV10": 9.3, "rev-vdW-DF2": 7.4, "RPBE": 8.1}, "dipole_e_Å": 0.73}, {"state": "the arriving gas", "is": "a molecule of HCl", "lengths_Å": {"Cl97–H98": 1.28}, "stiff_vibrations_per_cm": [2974], "bonded_neighbours_Å": {"Cl97": "H98 1.28", "H98": "Cl97 1.28"}, "bader_charges_e": {"Cl97": -0.29, "H98": 0.29}, "homo_lumo_gap_eV": {"r²SCAN+rVV10": 7.77}}, {"state": "the path's start", "is": "no minimum, but the point from which DFT's free relaxation began, as the potential's search placed it", "energy_eV": -0.19, "lengths_Å": {"Cl97–H98": 1.29, "Ti73–Cl97": 4.32, "Ti74–H98": 3.38}}, {"state": "the path's end", "is": "a minimum", "energy_eV": -3.91, "lengths_Å": {"Cl97–H98": 2.44, "Ti73–Cl97": 2.64, "Ti74–H98": 2.0}, "stiff_vibrations_per_cm": [1601], "bonded_neighbours_Å": {"Ti73": "H98 2.00, N61 2.07, N70 2.09, N72 2.11, Cl97 2.64", "Ti74": "H98 2.00, N61 2.07, N71 2.09, N62 2.10, Cl97 2.64", "Cl97": "Ti77 2.39, Ti73 2.64, Ti74 2.64", "H98": "Ti83 1.83, Ti73 2.00, Ti74 2.00"}, "bader_charges_e": {"Ti73": 1.33, "Ti74": 1.33, "Cl97": -0.74, "H98": -0.68, "sum over the atoms from the gas": -1.42}, "moments_muB": {"cell": 7.34, "Ti73": 0.27, "Ti74": 0.26, "Cl97": 0.07, "H98": 0.02}, "work_function_eV": 4.51, "dipole_e_Å": 0.76, "other_bonds_since_the_reactants": "Ti73–H98, Ti74–Cl97, Ti77–Cl97 and Ti83–H98 formed"}]}, "structures": {"about": "Positions in Å of the reacting groups and the atoms that hold them, with the vacuum along +z. The minima and saddles are r²SCAN+rVV10's. The slab is periodic in its plane, so two bonded atoms may be printed a cell apart.", "the path's start": "N61 -3.45 8.96 13.08; N62 -3.45 11.95 13.08; N70 -6.04 7.47 13.08; N71 -6.04 10.46 13.08; N72 -3.45 5.98 13.09; Ti73 -4.32 7.47 14.21; Ti74 -4.32 10.45 14.21; Ti77 -1.72 8.96 14.22; Ti83 -6.89 8.96 14.21; Cl97 -3.75 8.94 18.23; H98 -4.58 8.97 17.24", "the path's end": "N61 -3.45 8.96 13.08; N62 -3.45 11.94 13.09; N70 -6.03 7.47 13.08; N71 -6.03 10.45 13.08; N72 -3.45 5.98 13.09; Ti73 -4.31 7.50 14.26; Ti74 -4.31 10.43 14.26; Ti77 -1.68 8.96 14.21; Ti83 -6.91 8.96 14.17; Cl97 -3.13 8.96 16.11; H98 -5.36 8.96 15.13"}, "notes_on_the_results": {"doubts": ["This slab's lowest state is magnetic in r²SCAN+rVV10, and more weakly so in RPBE, which wasn't checked against a measurement.", "The program warned of the electronic state or energy of the lowest product (unconfirmed state).", "The program warned of the lowest product in rev-vdW-DF2 (unconfirmed state).", "The program warned of the lowest product in RPBE (unconfirmed state).", "The program warned of the electronic state or energy of the path's end (unconfirmed state)."]}, "run_times": ["search for the step's paths with the learned potential PET-MAD and D3(BJ) (98 atoms): 622 s on 16 vCPUs (Intel Xeon).", "starts for a second search with the learned potential PET-MAD and D3(BJ) (98 atoms): 228 s on 8 vCPUs (AMD EPYC).", "searches for saddles and their ends with a learned potential, and not DFT (98 atoms): 13 s on one shared H100.", "r²SCAN+rVV10 relaxation, with the learned potential PET-MAD choosing the steps, 4 runs (96 to 98 atoms): 1,140 to 2,473 s each on 16 vCPUs (AMD EPYC, AMD EPYC 9755).", "r²SCAN+rVV10 single point, with a search for lower electronic states, 6 runs (96 to 98 atoms): 1,816 to 7,164 s each on 16 vCPUs (AMD EPYC, AMD EPYC 9755, Intel Xeon).", "r²SCAN+rVV10 relaxation of a molecule in the DFT code, with the learned potential PET-MAD choosing the steps (2 atoms): 11 s on 8 vCPUs (AMD EPYC).", "r²SCAN+rVV10 single point of a molecule in the DFT code, with a search for lower electronic states (2 atoms): 15 s on 8 vCPUs (AMD EPYC).", "r²SCAN+rVV10 search for saddles and their ends in the DFT code, with the learned potential PET-MAD choosing the steps (98 atoms): 3,782 s on 16 vCPUs (AMD EPYC).", "rev-vdW-DF2 single point, with a search for lower electronic states, 3 runs (96 to 98 atoms): 911 to 1,994 s each on 16 vCPUs (AMD EPYC, Intel Xeon, Intel Xeon 6975P-C).", "RPBE single point, with a search for lower electronic states, 3 runs (96 to 98 atoms): 853 to 1,449 s each on 16 vCPUs (AMD EPYC, AMD EPYC 9755).", "rev-vdW-DF2 single point of a molecule in the DFT code, with a search for lower electronic states (2 atoms): 12 s on 8 vCPUs (AMD EPYC).", "RPBE single point of a molecule in the DFT code, with a search for lower electronic states (2 atoms): 6 s on 8 vCPUs (AMD EPYC).", "r²SCAN+rVV10 force constants by finite differences in the DFT code, 2 runs (96 to 98 atoms): 4,493 to 4,938 s each on 16 vCPUs (AMD EPYC, AMD EPYC 9755).", "r²SCAN+rVV10 force constants by finite differences in the DFT code (2 atoms): 27 s on 8 vCPUs (AMD EPYC)."]}